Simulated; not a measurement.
{"formula": "LiGaSe2", "space_group": "Pna2_1", "property": "the gap and the moments in HISS, a hybrid with two range separations", "method": {"name": "a middle-range hybrid, starting from the crystal as relaxed in r²SCAN", "program": "dft", "run_in": "HISS", "in_general": "HISS has exact exchange only at middle range (Lucero et al., 2012). Spin–orbit coupling and zero-point motion are left out. Allowing for those, in our tests it usually beat HSE06 in main-group semiconductors above 1.5 eV (tetrahedral ones mostly within 0.3), copper and silver halides, and wide-gap ionic crystals, though there it stays too narrow. Narrower gaps were too wide, and transition-metal oxides' by up to 3 eV. The DFT code gives the levels and the moments, and our own scripts find the band edges among them.", "caveats": ["The authors of HISS fitted its three parameters partly to the band gaps of a small set of solids, and this crystal may have been among them."]}, "notes": ["The DFT code calculated the crystal as relaxed in r²SCAN, with no atom moved, in HISS, which has exact exchange only at middle range, on PBE: at most 36%, where two electrons are 0.8 Å apart, and none where they meet or are far apart."], "structure": {"cell": {"a": 6.878, "b": 8.278, "c": 6.591}, "sites": [["Li", "4a", 0.0875, 0.1218, 0], ["Ga", "4a", 0.0729, 0.626, 0.0032], ["Se", "4a", 0.0662, 0.6184, 0.3704], ["Se", "4a", 0.0937, 0.1346, 0.3871]], "relaxed_in": "r²SCAN", "starting_structure": "a measured one from the Crystallography Open Database"}, "values": {"band_gap_by_HISS_in_eV": 3.62, "excess_of_the_least_direct_gap_over_the_band_gap_by_HISS_in_eV": 0}, "notes_on_the_results": {"notes": ["Band gap (HISS): 3.62 eV, direct, at Γ. r²SCAN's own gap is 2.73 eV, and direct."]}, "run_times": {"this_calculation": ["HISS single point with band energies (16 atoms, 36 k-points, bands at 5 k-points): 2.8 min on 16 vCPUs (AMD EPYC)."]}}